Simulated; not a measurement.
{"property": "adsorption energy", "adsorbate": "CH4", "adsorbate_name": "methane", "adsorbate_formula": "CH4", "surface": "bare rutile GeO₂(110)", "series": ["Adsorption of the hydrides of C, N, O and F on bare rutile GeO₂(110), changing the element", "Adsorption of CH4 on the bare (110) faces of rutile oxides, changing the metal"], "definition": "The energy of the slab with one adsorbate, less those of the relaxed clean slab and the free adsorbate, so that a negative one means binding. It has no zero-point, thermal or spin–orbit term.", "method": "Plane-wave PAW DFT, with a dipole correction and Gaussian smearing of 0.01 eV, extrapolated to none. r²SCAN+rVV10 relaxed the slabs at a cutoff of 570 eV with the Γ point. rev-vdW-DF2, RPBE-D3, HSE06-D3 and ωB97M-V are self-consistent single points on those structures, at 510 eV (570 for ωB97M-V). D3 is the dftd3 library's, with zero damping for RPBE and Becke–Johnson damping for HSE06. The free adsorbate is in a box, at Γ. The DFT code's cutoffs are the middle of a smooth edge, and its single points have its search for lower electronic states. The slab's runs have no spin, and that with the adsorbate was tested for a magnetic state.", "slab": "The slab was cut from the bulk crystal, with 4 trilayers, of which the lowest 2 are held. Its back is bare and relaxed. Its cell has 96 O and 48 Ge, and one adsorbate on one side, which is 0.93 per nm².", "search": "The learned potential PET-MAD with D3 proposed poses from 80 starts and 48 further moves. DFT took a few steps in 10 trials, and went on to relax 4. The search was for the whole molecule, and didn't look for its reactions, whose products may lie much lower. Starts were put in contact, so a barrier may lie between the gas and a structure here.", "known_errors": "Against 25 measured energies of small molecules on bare MgO, TiO₂ and ZnO, r²SCAN+rVV10 passed our check. It missed them by 0.12 eV on average (20% of their mean), always binding too strongly, and changes between like cases by 0.08 eV (23%). The other methods' errors in the energies were 9% in rev-vdW-DF2, 17% in RPBE-D3, 24% in HSE06-D3 and 19% in ωB97M-V. In 76 adsorptions of molecules on silicon and, less often, its oxide and nitride, mostly weak ones, the mean differences from our values corrected to CCSD(T) were 8% (0.05 eV) for r²SCAN+rVV10, 10% for rev-vdW-DF2, 12% for ωB97M-V, 15% for RPBE-D3 and 17% for HSE06-D3. In 70 random cases, two searches that were at least as thorough as this one differed by over 0.05 eV in five (by up to 1.2 eV, or about 50%), and in a sixth only one of them found a minimum with the molecule whole. So a lower structure is missed in a few per cent or more. In 25 cases, 1.3 to 2 times the area moved the energy by 0.02 eV on average (1%), and 0.19 at most. In 27 cases on nine crystalline faces, a slab half as thick again moved it by 0.01 eV on average (1%) and 0.08 at most, but on rutile TiO₂(110) the thickness moved it by up to 0.3 eV (12%).", "notes": ["Binding on this face changes with the number of layers. On the bare slab, split water is bound about 0.1 eV (7%) more weakly than with five or six."], "adsorption_energy_eV": {"r²SCAN+rVV10": -0.3, "rev-vdW-DF2": -0.23, "RPBE-D3": -0.23, "HSE06-D3": -0.3, "ωB97M-V": -0.33}, "agreement": "The 5 functionals agree on the sign. They span 0.10 eV, or 33% of r²SCAN+rVV10's value.", "in_r²SCAN+rVV10": {"geometry": {"about": "A bond here is a distance within 0.4 Å of the sum of two covalent radii, or 0.3 Å with H.", "binding": "No atom of it is within bonding distance of the surface, and it has no ordinary hydrogen bond.", "pair_that_comes_nearest_to_a_bond_ang": {"adsorbate C to surface Ge": 3.12}, "height_of_its_lowest_C_over_the_outermost_O_ang": 1.68, "its_most_changed_bonds_free_and_adsorbed_ang": {"C–H": [[1.087, 1.092], [1.088, 1.092], [1.087, 1.089], [1.088, 1.089]]}, "largest_move_in_the_slab_but_for_H_ang": {"Ge": 0.03}, "shortest_distance_to_its_periodic_images_ang": 9.05}, "parts_of_the_energy_eV": {"straining_the_slab": 0.01, "straining_the_adsorbate": 0.02, "joining_the_two_in_those_shapes": -0.33}, "rVV10's_term_within_the_whole_eV": -0.15, "bader_charges_e": {"net_on_the_adsorbate's_atoms": 0.02}, "dipole_of_the_free_adsorbate_debye": 0.0, "shift_of_the_vacuum_level_on_adsorption_eV": -0.21, "vibrations": {"about": "Harmonic and unscaled. The slab is fixed. Modes against the surface are rough, and those under 100 cm⁻¹ aren't listed.", "free_per_cm": [3151, 3149, 3149, 3031, 1561, 1561, 1326, 1325, 1325], "adsorbed_per_cm": [3143, 3117, 3114, 2998, 1560, 1558, 1348, 1328, 1285, 198, 145, 121, 111], "change_of_zero_point_energy_on_adsorption_eV": 0.04}, "structure": {"about": "In Å, from the slab's nearest atom, with z along the outward normal.", "cell_ang": [[10.619, 0.0, 0.0], [3.333, 10.083, 0.0], [0.0, 0.0, 29.0]], "adsorbate": ["C 1.65 -2.64 1.68", "H 0.79 -3.26 1.91", "H 2.39 -3.23 1.15", "H 2.11 -2.30 2.61", "H 1.31 -1.75 1.15"], "nearest_atoms_of_the_slab": ["O 0.00 0.00 0.00", "O 3.64 -5.04 0.00", "O 3.66 -2.61 -1.17", "O 2.31 -0.74 -1.17", "Ge 1.82 -2.52 -1.43", "O -0.03 -2.42 -1.18", "O 1.33 -4.30 -1.18", "Ge 1.16 0.84 -1.07", "Ge 4.80 -4.20 -1.07", "Ge -1.17 -0.84 -1.07", "Ge 2.47 -5.88 -1.07", "Ge -0.51 -4.20 -1.46", "O 2.32 1.68 0.00", "O 5.96 -3.36 0.00", "O -2.33 -1.68 0.00", "O 1.31 -6.72 0.00"]}}, "orbital_levels_from_the_vacuum_eV": {"about": "A thin slab's edges differ from a thick crystal's, and may be those of either face. An empty level within 1.2 eV of the vacuum is left out.", "r²SCAN+rVV10": {"clean_slab_over_the_whole_zone": {"highest_filled": -8.26, "lowest_empty": -5.97}, "free_adsorbate": {"highest_filled": -9.78}, "with_the_adsorbate_on_the_mesh": {"highest_filled": -8.07, "lowest_empty": -5.75, "shares_of_those_on_the_adsorbate": [0.0, 0.0]}}, "HSE06": {"clean_slab_over_the_whole_zone": {"highest_filled": -9.12, "lowest_empty": -5.63}, "free_adsorbate": {"highest_filled": -10.58}, "with_the_adsorbate_on_the_mesh": {"highest_filled": -8.96, "lowest_empty": -5.42, "shares_of_those_on_the_adsorbate": [0.0, 0.0]}}}, "runs_below": "They are those on the slab with its adsorbate, and any that ran out of memory. The references' had like inputs, and are left out with their warnings. The first steps were stopped after six on purpose, which the DFT code can call a failure.", "run_times": ["search for poses with the learned potential PET-MAD-S 1.6.0 and D3 (149 atoms): 1,233 s on 16 vCPUs (Intel Xeon).", "r²SCAN+rVV10 first steps from several poses in the DFT code, 3 runs (149 atoms): 202 to 617 s each on 8 vCPUs (AMD EPYC, Intel Xeon).", "r²SCAN+rVV10 relaxation, 3 runs (149 atoms): 92 to 155 s each on 8 vCPUs (AMD EPYC).", "r²SCAN+rVV10 forces at displaced structures, for vibrations, in the DFT code (149 atoms): 1,772 s on 8 vCPUs (Intel Xeon).", "r²SCAN+rVV10 single point (149 atoms): 250 s on 8 vCPUs (AMD EPYC).", "rev-vdW-DF2 and RPBE single points (149 atoms): 50 s on 8 vCPUs (AMD EPYC).", "HSE06 single point (149 atoms): 666 s on 8 vCPUs (Intel Xeon).", "ωB97M-V single point (149 atoms): 1,367 s on 8 vCPUs (AMD EPYC)."]}